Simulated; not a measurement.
{"formula": "In3SnI5", "space_group": "C2/c", "property": "orbital make-up of the electronic states", "method": {"name": "r²SCAN+rVV10, with Löwdin's projections of the states", "program": "our DFT code", "known_error": "In our tests on 61 crystals, our DFT code and VASP agreed within 0.05 eV on a centre and 1 point on a share nine times in ten, but another choice of orbitals often changes a share by 10 to 60% of itself, and typically moves a centre by 0.1 eV, or by 0.3 for an early metal's d and 0.7 for a metal's p."}, "notes": ["Our DFT code projects the states on free atoms' orbitals, made orthogonal by Löwdin's method, and our own script averages over energy, so counts and shares are approximate.", "A shell's centre is the mean energy of the middle 80% of its filled states, over all its element's atoms, and its marks are the means around their 10% and 90% points. Its count includes its share of the bonds, so a formally empty shell has one too.", "Energies are from the valence-band top, and states are counted down to −17 eV. A shell may have gaps between its marks, so its centre is a mean and needn't be a level. Weight in a distant band can pull a mark far out, and the centre too.", "The shares of the highest filled and the lowest empty state are means over any states that are degenerate with them. Those within 0.3 eV can differ, since a flatter band nearby can outweigh that state.", "The rest of the states lies in shells that aren't named, such as most elements' outer s, or in no orbital, as between the atoms.", "These states are calculated without spin–orbit coupling, which would split I 5p, In 5p and Sn 5p.", "The remaining notes are on the crystal's structure and ground state.", "The gap of a halide in r²SCAN+rVV10 is typically 25 to 35% too narrow, by our tests."], "structure": {"cell": {"a": 12.469, "b": 12.498, "c": 17.581, "beta": 101.05}, "sites": [["In", "4e", 0, 0.0352, 0.25], ["In", "4e", 0, 0.7628, 0.25], ["In", "8f", 0.137, 0.3968, 0.2528], ["In", "8f", 0.1784, 0.3758, 0.5285], ["Sn", "8f", 0.1997, 0.1454, 0.0832], ["I", "8f", 0.0303, 0.2227, 0.3857], ["I", "8f", 0.0528, 0.4278, 0.9006], ["I", "8f", 0.1397, 0.0909, 0.6037], ["I", "8f", 0.209, 0.1089, 0.8926], ["I", "8f", 0.2438, 0.351, 0.7407]], "relaxed_in": "r²SCAN+rVV10", "starting_structure": "a calculated one from the Materials Project"}, "values": {"filled_shells": {"In 5s": {"electrons_per_atom": 1.9, "centre_eV": -2.93, "lower_mark_eV": -5.0, "upper_mark_eV": -0.3}, "In 5p": {"electrons_per_atom": 1.1, "centre_eV": null, "lower_mark_eV": null, "upper_mark_eV": -1.2}, "Sn 5s": {"electrons_per_atom": 2.0, "centre_eV": -5.64, "lower_mark_eV": -7.7, "upper_mark_eV": -0.6}, "Sn 5p": {"electrons_per_atom": 1.7, "centre_eV": null, "lower_mark_eV": null, "upper_mark_eV": -1.6}, "I 5p": {"electrons_per_atom": 5.2, "centre_eV": -2.14, "lower_mark_eV": -4.2, "upper_mark_eV": -0.7}}, "shares_within_0.3_eV_of_the_valence_band_top_percent": {"I 5p": 56, "In 5s": 32, "Sn 5s": 6, "In 5p": 3, "Sn 5p": 2, "the rest": 1}, "shares_within_0.3_eV_of_the_conduction_band_bottom_percent": {"In 5p": 47, "Sn 5p": 31, "I 5p": 9, "In 5s": 2, "the rest": 11}, "shares_of_the_highest_filled_state_percent": {"I 5p": 56, "In 5s": 32, "Sn 5s": 8, "In 5p": 2, "Sn 5p": 2, "the rest": 1}, "shares_of_the_lowest_empty_state_percent": {"In 5p": 48, "Sn 5p": 28, "I 5p": 8, "In 5s": 2, "the rest": 13}}, "ground_state": {"method": "r²SCAN+rVV10", "program": "our DFT code", "energy_above_hull_meV_per_atom": 8, "magnetic_order": "none"}, "notes_on_the_results": {"notes": ["Part of In 5p lies far down, among the s bands, which pull its lower mark down to −12.5 eV, and can pull its centre too, which comes out at −3.98 eV, so neither is given as a value.", "Part of Sn 5p lies far down, among the s bands, which pull its lower mark down to −11.1 eV, and can pull its centre too, which comes out at −3.71 eV, so neither is given as a value."]}, "run_times": {"this_property": ["Our DFT code, r²SCAN+rVV10 single point with density of states (36 atoms, 3×3×3 k-mesh, 196-point k-mesh for the density of states): 6.3 min on 16 vCPUs (AMD EPYC)."]}}